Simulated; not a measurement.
{"formula": "ZnS", "space_group": "P3m1", "property": "surface energy and band edges", "of": {"face": "(1 1 -2 3)", "terminations": ["ZnS, with ZnS at 0.19 Å beneath it as cut", "ZnS, with ZnS at 0.19 Å beneath it as cut"]}, "method": {"name": "r²SCAN on a slab", "program": "dft"}, "notes": ["The cut breaks 11.0 Zn–S (2.33 Å) bonds per nm², for the two new faces together.", "The slab's two sides end in the same planes, but their atoms may lie differently, so its energy and stress are their means, and any pair of numbers has one for each.", "The slab is bare and stoichiometric. A learned potential (PET-OMat) chose its cut.", "The remaining notes are on the crystal's structure and ground state.", "The gap in r²SCAN is typically 20 to 30% too narrow, by our tests."], "caution": "Some of these results are doubtful; see the notes after them.", "structure": {"cell": {"a": 3.81, "c": 31.133}, "sites": [["Zn", "1a", 0, 0, 0], ["Zn", "1a", 0, 0, 0.2002], ["Zn", "1a", 0, 0, 0.4004], ["Zn", "1a", 0, 0, 0.7002], ["Zn", "1b", "1/3", "2/3", 0.1001], ["Zn", "1b", "1/3", "2/3", 0.5003], ["Zn", "1b", "1/3", "2/3", 0.8001], ["Zn", "1c", "2/3", "1/3", 0.3003], ["Zn", "1c", "2/3", "1/3", 0.6002], ["Zn", "1c", "2/3", "1/3", 0.9001], ["S", "1a", 0, 0, 0.0749], ["S", "1a", 0, 0, 0.2751], ["S", "1a", 0, 0, 0.4753], ["S", "1a", 0, 0, 0.7751], ["S", "1b", "1/3", "2/3", 0.1752], ["S", "1b", "1/3", "2/3", 0.5752], ["S", "1b", "1/3", "2/3", 0.8751], ["S", "1c", "2/3", "1/3", 0.3753], ["S", "1c", "2/3", "1/3", 0.6752], ["S", "1c", "2/3", "1/3", 0.975]], "relaxed_in": "r²SCAN", "starting_structure": "a calculated one from the Materials Project", "slab": {"atoms": 180, "thickness_A": 16.9, "surface_cell": {"a": 6.6, "b": 31.82, "gamma": 84.0}}}, "values": {"mean_surface_energy_J_per_m2": null, "ionisation_energy_eV": null, "electron_affinity_eV": null}, "ground_state": {"method": "r²SCAN", "program": "dft", "energy_above_hull_meV_per_atom": 0, "magnetic_order": "none"}, "notes_on_the_results": {"notes": ["As cut, the slab has an electric field inside, from a polar cut or from charge that passes between its sides, and it wasn't relaxed. Another termination of this face needn't have one. Such a field tilts a slab's levels, and makes its energy depend on its thickness. So its figures are unreliable, and none is given as a value."], "on_the_method": {"known_error": "None applies, since it gives no value."}}, "run_times": {"this_property": ["The learned potential PET-OMat, first guess at the structure, which DFT may not use (20 atoms): 9 s on 4 vCPUs (AMD EPYC).", "The learned potential PET-OMat, screening and relaxations of candidate slabs, 6 runs: from 77 s (at most 128 atoms, 1 face) to 4.7 min (at most 200 atoms, 3 faces) on 16 vCPUs (AMD EPYC), summing to 13 min.", "r²SCAN relaxation in a fixed cell, 2 runs (3 k-points, cell with vacuum): 54 s (120 atoms, 3 steps) and 2.0 min (180 atoms, 4 steps) on 16 vCPUs (AMD EPYC).", "r²SCAN single point, 23 runs: from 11 s (20 atoms, 52 k-points) to 21 min (180 atoms, 18 k-points, cell with vacuum) on 16 vCPUs (AMD EPYC), summing to 2.7 h.", "r²SCAN single point, 3 runs (20 atoms): from 23 s to 37 s (both of those: 52 k-points) on 4 vCPUs (AMD EPYC), summing to 89 s.", "r²SCAN single point with band energies (180 atoms, 4 k-points, bands at 11 k-points, cell with vacuum): 8.1 min on 16 vCPUs (AMD EPYC).", "r²SCAN single point with band energies (20 atoms, 36 k-points, bands at 1 k-point): 11 s on 4 vCPUs (AMD EPYC).", "HSE06 single point (20 atoms, 36 k-points): 28 s on 16 vCPUs (AMD EPYC).", "HSE06 single point (120 atoms, 2 k-points, cell with vacuum): 5.0 min on 16 vCPUs (AMD EPYC).", "Together these used 51 vCPU-hours.", "These runs were for 8 cuts of its faces together."]}}